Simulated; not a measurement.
{"material": "amorphous Si₈₄Zr₁₆ oxynitride with 29% N", "family": "silicate glasses and oxynitrides", "design": {"base": "Si", "second": "Zr", "second_percent": 16, "third": null, "third_percent": 0, "fourth": null, "fourth_percent": 0, "nitrogen": 29}, "nominal_atomic_percent": {"N": 18.44, "O": 45.15, "Si": 30.58, "Zr": 5.83}, "method": "One cell of this glass, which learned potentials quenched from the melt and DFT then relaxed. One cell's values scatter about the glass's. Springs kept the hot anions from pairing. So fast a quench leaves more disorder than a real glass has, and the composition may really crystallise or unmix. VASP then calculated the cells in r²SCAN+rVV10 at one k-point, without spin. A learned potential proposes how the ions follow a strain or a field, and directions in which it slides are pinned. That can leave one cell's modulus a fifth too high. The moduli are Voigt's averages, an upper bound. Neighbours are counted within 1.32 times the cation's usual distance to its three nearest anions, and their means are over the cations. The mean bond length averages each kind of bond's median. The formation energy is from the elements' crystals and molecules, with no correction. The electrons' responses are plain r²SCAN's. The spectrum is of independent electrons on a finer mesh, with the empty bands raised by HSE06's shift. Tauc's line is fitted where α is 30,000 to 200,000 per cm, and no gap is given where it ends well below the cells' lowest transitions. The index is at 633 nm, from ε∞ in a finite field, with that spectrum's dispersion.", "check_against_measurements": {"summary": "Against measurements on dense films and bulk glasses of oxides and oxynitrides, this method's mean error, and its root-mean-square error in a change, were: density 1% low and 5% (45 cases); Young's modulus 18% low and 21% (29 cases); index 1% high and 3% (34 cases); dielectric constant κ 3% low and 37% (76 cases); Tauc gap 13% low and 23% (31 cases, and 1 with no value). Over amorphous materials of all sorts, they were 1% high and 2% for 50 bond lengths, and 1% high and 13% for 53 coordination numbers. No formation energy or thermal conductivity was compared.", "properties": {"density": {"bar": "met", "least_change_taken_as_resolved": "12%"}, "Young's modulus": {"bar": "missed, with an error in a change of 21% (23% among films), against a bar of 11% and 64% for predicting no change", "least_change_taken_as_resolved": "26%"}, "refractive index": {"bar": "missed, with an error in a change of 4.1% among films, against a bar of 3.5% and 19% for predicting no change", "least_change_taken_as_resolved": "7%"}, "dielectric constant κ": {"bar": "missed, with an error in a change of 37% (45% among films), against a bar of 15% and 90% for predicting no change", "least_change_taken_as_resolved": "57%"}, "Tauc gap": {"bar": "missed, with an error in a change of 23%, against a bar of 9% and 39% for predicting no change", "least_change_taken_as_resolved": "26%"}, "mean bond length": {"bar": "missed, with an error in a change of 2.7% among films, against a bar of 2% and 22% for predicting no change", "least_change_taken_as_resolved": "4%"}, "mean coordination number": {"bar": "missed, with an error in a change of 13% (15% among films), against a bar of 10% and 69% for predicting no change", "least_change_taken_as_resolved": "17%"}}}, "atoms_in_the_cell": {"N": 18, "O": 45, "Si": 30, "Zr": 6}, "density_g_per_cm3": 2.994, "youngs_modulus_gpa": 99.026, "mean_coordination": 4.139, "mean_bond_length_angstrom": 1.734, "formation_energy_ev_per_atom": -2.427, "static_dielectric_constant": 7.113, "refractive_index": 1.762, "tauc_gap_ev": 4.274, "bulk_modulus_gpa": 61.857, "shear_modulus_gpa": 40.15, "electronic_dielectric_constant": 3.027, "hse06_gap_between_levels_at_gamma_ev": 3.882, "failures": [], "structure_from_the_learned_potential": {"cubic_cell_side_angstrom": 10.985, "positions_angstrom": {"N": [[2.643, 2.308, 5.106], [7.071, 0.852, 10.251], [2.583, 1.982, 7.801], [6.373, 5.045, 10.242], [10.946, 4.766, 2.048], [7.397, 1.021, 4.822], [4.329, 7.206, 2.953], [10.226, 0.647, 0.883], [4.36, 6.905, 10.826], [9.358, 5.667, 9.66], [10.404, 6.025, 4.647], [3.11, 4.772, 3.871], [9.74, 10.862, 3.537], [3.957, 3.93, 6.444], [4.102, 3.963, 10.351], [4.272, 6.192, 8.302], [0.921, 1.356, 9.638], [6.195, 5.475, 6.52]], "O": [[1.08, 7.61, 6.237], [8.593, 6.043, 3.092], [8.175, 4.443, 5.19], [7.302, 0.257, 7.573], [2.646, 8.901, 9.245], [0.362, 7.618, 8.875], [1.256, 3.297, 0.413], [8.779, 2.925, 0.524], [1.07, 9.64, 2.58], [2.294, 7.874, 1.263], [3.902, 6.567, 5.568], [6.21, 2.616, 0.915], [10.813, 7.411, 2.336], [5.524, 10.761, 1.268], [0.851, 10.125, 5.076], [5.054, 4.541, 1.84], [1.887, 7.295, 3.826], [3.144, 2.66, 2.334], [8.266, 4.367, 7.805], [10.057, 1.367, 5.942], [8.292, 9.521, 9.617], [7.802, 0.896, 1.941], [0.876, 5.919, 10.67], [1.498, 4.931, 5.943], [3.149, 9.268, 5.884], [6.026, 9.561, 3.992], [5.475, 9.735, 9.754], [4.044, 0.596, 3.582], [7.515, 7.357, 10.943], [6.716, 2.756, 6.793], [9.55, 2.437, 3.488], [0.281, 9.868, 10.113], [8.077, 7.075, 5.728], [5.834, 8.185, 6.685], [8.495, 9.474, 1.35], [1.012, 9.872, 7.545], [4.183, 0.977, 10.339], [2.691, 5.335, 1.432], [10.402, 5.83, 7.226], [1.271, 1.076, 3.205], [7.286, 6.983, 8.46], [9.966, 7.873, 0.009], [9.545, 0.665, 9.052], [4.963, 1.116, 6.365], [10.715, 3.464, 8.199]], "Si": [[7.306, 4.193, 6.533], [1.141, 4.845, 0.845], [9.757, 4.748, 8.24], [3.571, 4.209, 2.364], [10.255, 6.016, 2.933], [0.447, 10.688, 3.63], [1.065, 9.064, 8.984], [0.403, 6.143, 5.995], [8.536, 8.612, 10.96], [9.137, 1.232, 4.596], [1.271, 8.068, 2.499], [7.657, 6.133, 9.855], [6.922, 6.977, 6.887], [1.539, 9.161, 6.153], [10.62, 6.764, 10.049], [3.272, 6.431, 4.011], [8.703, 5.913, 4.739], [10.725, 0.404, 10.279], [4.538, 5.46, 6.802], [4.658, 5.492, 9.801], [5.545, 3.968, 0.344], [8.004, 0.059, 9.048], [2.79, 1.601, 3.568], [6.652, 1.2, 6.357], [2.666, 4.005, 5.314], [3.695, 2.179, 6.55], [9.153, 10.847, 1.914], [7.586, 1.847, 0.549], [5.502, 0.093, 10.665], [3.664, 7.001, 1.364]], "Zr": [[4.412, 8.187, 9.18], [2.763, 2.241, 9.869], [4.767, 8.544, 5.016], [10.368, 2.715, 1.732], [5.98, 0.293, 3.14], [0.44, 1.688, 7.67]]}}, "structure_relaxed_by_dft": {"cubic_cell_side_angstrom": 10.942, "positions_angstrom": {"N": [[2.617, 2.284, 5.069], [7.064, 0.845, 10.218], [2.564, 1.955, 7.777], [6.354, 5.01, 10.191], [10.922, 4.762, 2.036], [7.356, 1.024, 4.803], [4.309, 7.203, 2.95], [10.168, 0.642, 0.889], [4.365, 6.916, 10.757], [9.333, 5.637, 9.63], [10.33, 6.016, 4.618], [3.092, 4.742, 3.835], [9.691, 10.815, 3.544], [3.921, 3.896, 6.406], [4.088, 3.944, 10.344], [4.208, 6.138, 8.277], [0.93, 1.348, 9.614], [6.154, 5.441, 6.52]], "O": [[1.036, 7.619, 6.196], [8.531, 6.006, 3.049], [8.112, 4.414, 5.16], [7.272, 0.236, 7.545], [2.675, 8.9, 9.174], [0.38, 7.6, 8.832], [1.271, 3.279, 0.428], [8.762, 2.93, 0.532], [1.076, 9.62, 2.575], [2.289, 7.86, 1.242], [3.878, 6.53, 5.543], [6.189, 2.592, 0.934], [10.746, 7.409, 2.314], [5.511, 10.68, 1.264], [0.885, 10.162, 5.063], [5.073, 4.544, 1.849], [1.858, 7.257, 3.799], [3.178, 2.631, 2.309], [8.24, 4.323, 7.78], [10.008, 1.361, 5.938], [8.279, 9.471, 9.58], [7.767, 0.897, 1.956], [0.901, 5.892, 10.602], [1.495, 4.949, 5.902], [3.138, 9.234, 5.892], [6.036, 9.514, 3.995], [5.489, 9.697, 9.694], [3.99, 0.526, 3.563], [7.484, 7.314, 10.922], [6.66, 2.731, 6.786], [9.514, 2.442, 3.495], [0.315, 9.826, 10.116], [7.995, 7.056, 5.678], [5.755, 8.145, 6.715], [8.443, 9.43, 1.36], [0.988, 9.87, 7.528], [4.189, 0.973, 10.298], [2.706, 5.322, 1.411], [10.341, 5.814, 7.193], [1.237, 1.111, 3.145], [7.269, 6.956, 8.435], [9.939, 7.844, 0.012], [9.531, 0.65, 9.006], [4.926, 1.08, 6.327], [10.707, 3.449, 8.173]], "Si": [[7.264, 4.163, 6.52], [1.16, 4.836, 0.835], [9.729, 4.715, 8.213], [3.583, 4.189, 2.337], [10.197, 6.008, 2.907], [0.438, 10.671, 3.609], [1.085, 9.044, 8.961], [0.377, 6.141, 5.961], [8.502, 8.568, 10.93], [9.089, 1.234, 4.592], [1.257, 8.045, 2.472], [7.635, 6.098, 9.828], [6.874, 6.946, 6.87], [1.526, 9.16, 6.136], [10.592, 6.741, 10.003], [3.248, 6.403, 3.985], [8.632, 5.887, 4.699], [10.696, 0.4, 10.258], [4.496, 5.422, 6.783], [4.628, 5.471, 9.773], [5.544, 3.949, 0.35], [7.986, 0.047, 9.012], [2.773, 1.579, 3.532], [6.612, 1.18, 6.339], [2.635, 3.985, 5.277], [3.664, 2.152, 6.52], [9.106, 10.797, 1.927], [7.574, 1.843, 0.558], [5.503, 0.085, 10.623], [3.681, 7.017, 1.34]], "Zr": [[4.438, 8.165, 9.058], [2.764, 2.237, 9.836], [4.739, 8.508, 4.978], [10.354, 2.706, 1.748], [5.955, 0.289, 3.13], [0.433, 1.646, 7.645]]}}, "run_times": ["melt and quench on the learned potential PET-MAD-S 1.6, 6 runs (96 to 99 atoms): 6,480 to 7,630 s each on 4 vCPUs (AMD EPYC).", "r²SCAN+rVV10 relaxation in VASP, 6 runs (96 to 99 atoms): 170 to 270 s each on 16 vCPUs (AMD EPYC, Intel Xeon).", "r²SCAN response to a field in VASP, 4 runs (96 to 99 atoms): 955 to 1,835 s each on 16 vCPUs (AMD EPYC).", "r²SCAN+rVV10 force constants in VASP, 4 runs (96 to 99 atoms): 375 to 426 s each on 16 vCPUs (AMD EPYC, Intel Xeon).", "r²SCAN+rVV10 elastic constants in VASP, 6 runs (96 to 99 atoms): 556 to 1,117 s each on 16 vCPUs (AMD EPYC, Intel Xeon).", "HSE06 levels in VASP, 4 runs (96 to 99 atoms): 94 to 175 s each on 16 vCPUs (AMD EPYC, Intel Xeon).", "r²SCAN optical spectrum in VASP, 4 runs (96 to 99 atoms): 395 to 665 s each on 16 vCPUs (AMD EPYC, Intel Xeon)."]}